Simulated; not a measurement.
{"step": "N2* → 2 N*", "covered_by": "N*, 12 in the cell, or 9.7 a nm²", "face": "tetragonal MoSi₂(112)", "about": "Part of a network of reactions for the thermal atomic layer deposition of MoSi2 on itself. The slab was cut from the crystal at rev-vdW-DF2's lattice (a = 3.215, c = 7.867 Å), and is 8.3 Å thick, with its lowest 57% of atoms held and Si outermost. In rev-vdW-DF2 it had the lowest surface energy of 19 endings of 9 low-index faces that aren't polar, each in its smallest cell, at chemical potentials midway between those of the film's equilibria with its two neighbouring solids. In rev-vdW-DF2's tests of this slab with Cl, CO and an adatom, a finer k-mesh than the energies' moved an energy of adsorption by up to 0.02 eV (1.8%), a wider cell (where the site was the same) by 0.03 eV (2.3%), and more held layers by 0.09 eV (7.4%), where the percentages are of those energies' mean size. Its outer atoms shift off their symmetric places, in patterns that lie within 0.02 eV a cell of one another. The film is taken to be this form of the crystal, though it may grow in another, or be amorphous.", "method": "Plane-wave PAW DFT in our DFT code. rev-vdW-DF2 made the structures and vibrations, from starts that learned potentials proposed, and r²SCAN+rVV10, optB88-vdW and RPBE are single points on those structures. optB88-vdW is close kin to rev-vdW-DF2, so their agreement shows little. RPBE has no dispersion, so it binds large fragments too weakly, to the slab and to each other. A star marks what is adsorbed. Energies are electronic, with no zero-point energy unless they say so. PET-MAD ran with D3 dispersion. The slab is Mo24Si60, with its lowest 48 atoms held, in a cell of 1.24 nm² by 22.5 Å, with a dipole correction. Its k-mesh is 2×2 shifted for structures and 3×3 for energies, which are extrapolated from a Gaussian smearing of 0.2 eV. Each energy had a search for lower electronic states. rev-vdW-DF2's also tested for a magnet, and the other methods have spin only where it found one. In a bond or a structure the slab's atoms are marked (s) and the layer's (l), and z is from the slab's highest atom under the layer alone. Atoms count as bonded within 1.22 times the sum of their covalent radii plus 0.1 Å, and hollows of different stacking aren't told apart. Wavenumbers are with the slab held still, so by the reduced mass the stretch of a bond to one of its atoms is too low, by up to about half where that atom is much the lighter. The layer is held still too, so the stretch of a heavy atom's bond to one of its light atoms can be several times too low. The layer's copies are spectators, and whatever the equation names is added to them. Every structure has that same count, which stay whole on the slab but are arranged anew, and its energy is taken against the layer alone, as its own search arranged it, which needn't be the lowest way. What is added can squeeze the spectators into the rest of a small cell, which can cost more than on a wide face at this coverage. Only a metal atom that is added, bare or in a complex, may bond to spectators, and not if one of its ligands is their like. Any other bond to one counts as another species, and so as another step. Whether such a layer would form, or last at a process's temperature, isn't tested here. Each reactant and product is at its lowest found, in a cell of its own with the whole layer.", "the_layer_alone_in_rev-vdW-DF2": {"copies_by_their_bonds": {"N to 1 Mo and 2 Si": 8, "N to 3 Si": 2, "N to 1 Mo and 3 Si": 1, "N to 2 Mo and 2 Si": 1}, "it_rebuilds_the_face": "It moves atoms of the slab by up to about 1.6 Å."}, "search": "The learned potential PET-MAD began 18 scans and 40 guesses with the bonds half made, tried tops in 64 further arrangements of the spectators, and refined the lowest. DFT tried 1 of its lowest paths, and a lower one may exist. Moves between sites, of the spectators too, are taken to be faster than the step.", "known_errors": ["Against 15 barriers of small molecules on Ru, Rh, Ir and NiAl, derived from measurements (three are those of functionals that match molecular beams, one of them RPBE), the mean absolute error was 0.41 eV (46% of the mean size) in rev-vdW-DF2, 0.50 (55%) in r²SCAN+rVV10, 0.35 (39%) in optB88-vdW and 0.16 (18%) in RPBE. On average rev-vdW-DF2 put the 7 from the gas 0.56 eV (77%) too low, the 5 splittings on the surface 0.29 eV (31%) too low and the 3 recombinations 0.28 eV (22%) too high. In rev-vdW-DF2, 29 differences between them of over 0.2 eV (0.87 on average) were 58% off, and 86% had the right sign. So rev-vdW-DF2 missed our pass mark (0.2 eV and 25%, with differences under 50% off and 85% right in sign). RPBE met it. Trends between faces are barely tested. No measured case had a halogen, a precursor or a large ligand, or was on Mo or a silicide.", "That check is of clean faces. Among spectators only two values were checked, water's binding among O on Ru and CO's barrier to burning among O on Rh (with 0.44 of a layer, against the measured 0.5), and the mean absolute error was 0.18 eV (20% of the mean size) in rev-vdW-DF2, 0.33 (37%) in r²SCAN+rVV10, 0.18 (21%) in optB88-vdW and 0.27 (30%) in RPBE. These are too few for a pass.", "A lower arrangement may exist. A fragment that is no step's reactant has seldom had such a start.", "Of 161 random states and tops on covered faces, a search twice as long from another seed found one lower by over 0.1 eV for 29 (18%), by 1.12 eV at most, and only a higher one for 25. It found one for 1 of the 2 that had none.", "In 14 random cases with no spin in the narrower cells, VASP's r²SCAN+rVV10 gave the saddles' heights over their two ends within 0.008 eV of this program's on average (1.0% of their mean size), and 0.04 eV at worst."], "outcome": "The top is a saddle that was converged on DFT's forces, with a negative curvature along its mode. DFT relaxations from its two sides gave the structures before and after it. Those could stop at 0.05 eV/Å, so either may be a shelf and no true minimum.", "top_above_the_reactants_eV": {"covered": {"rev-vdW-DF2": 0.84, "r²SCAN+rVV10": 0.63, "optB88-vdW": 0.85, "RPBE": 1.58, "range": "0.95 eV, 97% of their mean size (0.22 eV without RPBE)"}, "clean": {"rev-vdW-DF2": 1.03, "r²SCAN+rVV10": 1.06, "optB88-vdW": 1.05, "RPBE": 1.63}}, "top_above_the_free_molecule_eV": {"covered": {"rev-vdW-DF2": 0.7, "r²SCAN+rVV10": 0.41, "optB88-vdW": 0.6, "RPBE": 1.79, "range": "1.38 eV, 158% of their mean size (0.29 eV without RPBE)", "signs": "agree"}, "clean": {"rev-vdW-DF2": 0.91, "r²SCAN+rVV10": 0.94, "optB88-vdW": 0.89, "RPBE": 1.69}}, "top_above_the_products_eV": {"covered": {"rev-vdW-DF2": 1.82, "r²SCAN+rVV10": 1.65, "optB88-vdW": 1.82, "RPBE": 1.85, "range": "0.20 eV, 11% of their mean size (0.17 eV without RPBE)"}, "clean": {"rev-vdW-DF2": 2.81, "r²SCAN+rVV10": 3.0, "optB88-vdW": 2.87, "RPBE": 2.73}}, "reaction_energy_eV": {"covered": {"rev-vdW-DF2": -0.98, "r²SCAN+rVV10": -1.02, "optB88-vdW": -0.98, "RPBE": -0.27, "range": "0.75 eV, 92% of their mean size (0.04 eV without RPBE)", "signs": "agree"}, "clean": {"rev-vdW-DF2": -1.78, "r²SCAN+rVV10": -1.93, "optB88-vdW": -1.82, "RPBE": -1.1}}, "rise_of_the_top_from_the_clean_face_eV": {"rev-vdW-DF2": -0.21, "r²SCAN+rVV10": -0.53, "optB88-vdW": -0.29, "RPBE": 0.1, "range": "0.63 eV, 223% of their mean size (0.32 eV without RPBE)", "signs": "differ, but only by RPBE's"}, "rates": {"about": "By transition-state theory, at kT/h over the highest in free energy of the top and the two sides, with no tunnelling, diffusion or count of equivalent paths. Where two fragments meet, a constant is per site, and is to be multiplied by both coverages. The adsorbate's atoms vibrate harmonically on a rigid slab, with imaginary modes and those under 50 cm⁻¹ raised to that, which understates the entropy of what is loosely bound. They leave out the layer's own vibrations and the entropy of its arrangements.", "°C": [200, 300, 400], "forward": {"rev-vdW-DF2_zero_point_change_to_the_top_eV": 0.0, "rev-vdW-DF2_prefactor_over_the_top_at_300_°C_per_s": "2.1e+09", "log10_rate_constant_per_s": {"rev-vdW-DF2": [0.5, 1.9, 2.9], "r²SCAN+rVV10": [2.7, 3.8, 4.5], "optB88-vdW": [0.4, 1.9, 2.9], "RPBE": [-7.4, -4.6, -2.6], "range": [10.1, 8.4, 7.1], "range_without_RPBE": [2.3, 1.9, 1.6]}}, "backward": {"rev-vdW-DF2_zero_point_change_to_the_top_eV": -0.05, "rev-vdW-DF2_prefactor_over_the_top_at_300_°C_per_s": "9.0e+12", "log10_rate_constant_per_s": {"rev-vdW-DF2": [-5.9, -2.6, -0.2], "r²SCAN+rVV10": [-4.1, -1.1, 1.0], "optB88-vdW": [-6.0, -2.6, -0.3], "RPBE": [-6.3, -2.9, -0.5], "range": [2.2, 1.8, 1.5], "range_without_RPBE": [1.9, 1.5, 1.3]}}, "from_the_gas": {"about": "Of an ideal gas that is trapped at every collision, and then either leaves or takes this step, on 15 sites a nm². It assumes a free way to where the path begins, which may be a ready hole in the layer, so the real chance may be orders of magnitude lower.", "collisions_per_site_and_s_at_10_Pa": [15000.0, 14000.0, 13000.0], "log10_chance_per_collision_if_the_way_in_is_free": {"rev-vdW-DF2": [-11.5, -10.1, -9.1], "r²SCAN+rVV10": [-8.4, -7.5, -6.9], "optB88-vdW": [-10.4, -9.2, -8.4], "RPBE": [-23.1, -19.7, -17.3], "range": [14.7, 12.2, 10.4], "range_without_RPBE": [3.1, 2.6, 2.2]}}}, "in_rev-vdW-DF2": {"apart": {"N2*": "it lies clear of the slab", "N*": "N to 1 Mo and 2 Si"}, "along_the_path": {"before": {"eV_against_the_top_on_the_structures_mesh": -0.29, "parting_N1–N2_Å": 1.45, "bonded": "N to 1 Mo and 2 Si (×2)"}, "top": {"eV_against_the_top_on_the_structures_mesh": 0.0, "parting_N1–N2_Å": 1.78, "bonded": "N to 1 Mo and 2 Si (×2)"}, "after": {"eV_against_the_top_on_the_structures_mesh": -1.81, "parting_N1–N2_Å": 2.69, "bonded": "N to 1 Mo and 2 Si (×2)"}}, "at_the_top": {"bonds_to_the_slab_Å": {"N1–Si(s)": [1.83, 1.83], "N1–Mo(s)": [2.27], "N2–Si(s)": [1.79, 1.81], "N2–Mo(s)": [2.24]}, "own_bonds_Å": {"N1–N2": 1.78}, "bader_charge_e": -2.95, "bader_charges_e": {"N1": -1.45, "N2": -1.5}, "work_function_eV": {"the_layer_alone": 5.07, "with_it": 4.99}, "wavenumbers_cm-1": "646i 388 436 452 602 716", "to_the_nearest_spectators_Å": ["N1–N(l) 2.83", "N1–N(l) 2.87", "N2–N(l) 2.91"], "structure_Å": "N1 0.00 0.00 -0.10; N2 -1.71 -0.39 0.15; Mo(s) -1.19 -0.20 -2.02; Si(s) 1.00 -1.11 -1.15; Si(s) 0.16 1.75 -0.61; Si(s) -2.33 1.19 -0.42; Si(s) -2.67 -1.82 -0.41; N(l) -1.35 2.46 0.23; N(l) 2.16 -1.90 -0.21; N(l) -3.96 1.13 -0.91"}}, "notes": ["In RPBE the reactant lies above the free molecule at this structure, so barriers and rates from that state mean little there."], "doubts": ["Some of these results are doubtful; see the notes after them."], "notes_on_the_results": {"doubts": ["N2*, with the layer, moves an atom of the slab by about 1.35 Å, so it doesn't simply lie on the face as that was cut.", "N*, with the layer, moves an atom of the slab by about 1.66 Å, so it doesn't simply lie on the face as that was cut.", "N* on the clean face moves distant atoms of the slab by up to 0.46 Å, so its energy may include a change of the face itself.", "The top, with the layer, moves an atom of the slab by about 1.39 Å, so it doesn't simply lie on the face as that was cut.", "The clean face's top moves distant atoms of the slab by up to 0.57 Å, so its energy may include a change of the face itself."]}, "run_times": ["a search for a fragment's layers with the learned potential PET-MAD (102 atoms): 1,936 s on 16 vCPUs (AMD EPYC).", "anneals by molecular dynamics, and relaxations with a learned potential, and not DFT (96 atoms): 38 s on one shared H100.", "relaxations with a learned potential, and not DFT (96 atoms): 2 s on one shared H100.", "rev-vdW-DF2 relaxation of a slab in our DFT code, 5 runs (96 atoms): 75 to 144 s each on 16 vCPUs (AMD EPYC).", "rev-vdW-DF2 single point on a slab in our DFT code, with a search for lower electronic states, 3 runs (96 to 98 atoms): 33 to 261 s each on 16 vCPUs (AMD EPYC, Intel Xeon).", "a search for a fragment's poses with the learned potential PET-MAD (86 atoms): 228 s on 16 vCPUs (AMD EPYC).", "a search for a step's saddles with the learned potential PET-MAD, 2 runs (86 to 98 atoms): 1,131 to 2,525 s each on 16 vCPUs (AMD EPYC).", "a search for a fragment's poses among spectators with the learned potential PET-MAD (98 atoms): 595 s on 16 vCPUs (AMD EPYC).", "rev-vdW-DF2 search for a saddle and its ends in our DFT code, with the learned potential PET-MAD choosing the steps (98 atoms): 414 s on 16 vCPUs (Intel Xeon).", "r²SCAN+rVV10 single point on a slab in our DFT code, with a search for lower electronic states, 2 runs (96 to 98 atoms): 131 to 239 s each on 16 vCPUs (AMD EPYC, Intel Xeon).", "optB88-vdW single point on a slab in our DFT code, with a search for lower electronic states, 2 runs (96 to 98 atoms): 46 to 115 s each on 16 vCPUs (AMD EPYC, Intel Xeon).", "RPBE single point on a slab in our DFT code, with a search for lower electronic states, 2 runs (96 to 98 atoms): 31 to 64 s each on 16 vCPUs (AMD EPYC, Intel Xeon).", "rev-vdW-DF2 force constants of an adsorbate by finite differences in our DFT code (98 atoms): 275 s on 16 vCPUs (Intel Xeon)."]}